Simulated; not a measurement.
{"formula": "SrAg4P2", "space_group": "R-3m", "property": "optical response and colour of a metal", "method": {"name": "r²SCAN", "program": "dft", "known_error": "In our tests on 21 metals, its reflectance near 633 nm missed the measured one by 4 percentage points in the median, but by 19 to 28 in copper, TiN and AuAl₂, and in an earlier test by 38 in VN."}, "notes": ["The spectrum is that of independent particles, without local fields or spin–orbit coupling. The free electrons' damping isn't calculated, but taken as 0.1 eV. The transitions between bands are smeared by 0.1 eV, and their lifetimes, which would smooth peaks and dips, are left out.", "A reflectance is a flat surface's at normal incidence, and the colour is that of its mirror reflection in daylight. They and ε are means over polarisations. The film is free-standing and has that mean ε, and the sunlight is AM1.5G. The sphere is far smaller than the wavelength, and a value for a range is a mean over photon energy.", "r²SCAN puts the filled d bands of Ag too high, so any transitions from them begin too low, in a true metal by some tenths of an eV."], "caution": "Some of these results are doubtful; see the notes after them.", "structure": {"cell": {"a": 4.473, "c": 24.073}, "sites": [["Sr", "3a", 0, 0, 0], ["Ag", "6c", 0, 0, 0.1463], ["Ag", "6c", 0, 0, 0.4273], ["P", "6c", 0, 0, 0.2547]], "relaxed_in": "r²SCAN", "starting_structure": "a guess, made by putting other elements into another crystal's structure, and relaxing or resizing it with learned potentials"}, "values": {"unscreened_plasma_energy_of_free_electrons_eV": null, "polarisation_of_plasmon_and_onset": "none, as they are those of the mean ε", "lowest_plasmon_eV": null, "interband_onset_eV": null, "reflectance_percent": {"450 nm": 42, "550 nm": 45, "633 nm": 48, "650 nm": 48}, "permittivity_at_633_nm": {"ε1": 16, "ε2": 19}, "interband_ε2": {"0.5 eV": 7.7, "0.75 eV": 4.3, "1 eV": 3.7, "1.25 eV": 4.2, "1.5 eV": 6.2, "2 eV": 20, "3 eV": 12, "5 eV": 7.9}, "colour_CIELAB": {"L*": 74, "a*": 0, "b*": 4, "C*": 4}, "sunlight_absorbed_by_an_opaque_piece_percent": 59, "daylight_through_a_10_nm_film_percent": 25, "width_of_hyperbolic_range_eV": 0.0, "absorption_of_a_small_sphere_in_water_um2_per_um3": {"400 to 700 nm": 12, "700 to 1350 nm": 1.6}, "mean_interband_ε2_from_800_to_2500_nm": 4.8}, "ground_state": {"method": "r²SCAN", "program": "dft", "energy_above_hull_meV_per_atom": 76, "magnetic_order": "none"}, "notes_on_the_results": {"notes": ["In this method it is a semimetal, whose few free carriers depend on how the Fermi level is smeared. Their plasma energy comes out about 1.2 eV (1.2 across c and 1.1 along c), which is too rough to count as a value, and the plasmon gets none either.", "Up to 8 eV, the mean ε₂ of the transitions between bands has a local peak of 19 at 2.0 eV. It is already over 1 at 0.3 eV, the lowest energy that is looked at, so no onset is given.", "At 633 nm, depending on the polarisation, it reflects 49% across c and 47% along c, a contrast of 3 points by the unrounded values.", "The absorption of a small sphere of it in water has no strong, clear peak between 0.5 and 5 eV, but rises to 57 μm² per μm³ by 5 eV. The sphere's plasmon needs ε₁ near −3.5 and a small ε₂.", "From 4.39 eV to 5.14 eV, ε₁ is negative for one polarisation and positive for another, and that is the widest of several such stretches. But to count as hyperbolic it has to be larger in size than ε₂ in both, and no such range is 0.05 eV wide. Within that stretch it comes nearest at 4.92 eV, where ε is −1.0 + 7.6i across c and 2.7 + 8.1i along c."]}, "run_times": {"this_property": ["r²SCAN single point with independent-particle optics (7 atoms, 500 k-points, 95 bands, k·p interpolation between the k-points): 26 s on 4 vCPUs (AMD EPYC)."]}}